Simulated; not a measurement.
{"formula": "K3MnCrO8", "space_group": "R3m", "property": "point defect", "of": {"defect": "Mn vacancy"}, "method": {"name": "r²SCAN supercell at one k-point, searched from several starting structures in PBEsol, corrected for its size, and set against HSE06's band edges", "program": "VASP 6.6.1, with our DFT code for the band edges and the permittivity, and pydefect 0.10.1 for the correction"}, "notes": ["Charges from +1 to −7 were calculated, in a supercell of 52 atoms whose images lie 9.7 Å apart. There, at one mean-value k-point, away from Γ, VASP relaxed 36 defect structures with PBEsol, and then, with r²SCAN, the best at each charge that the defect held. A relaxation stops, often at its first step in the second functional, once it is predicted to gain under 4 meV more in the first or 8 meV in the second, and that gain is counted. One that runs out of steps may have up to 50 meV left. The size correction (after Kumagai and Oba) uses a static permittivity of 5.7 to 8.5 by axis.", "Only the nearest neighbours are listed, so longer bonds may be left out."], "caution": "Some of these results are doubtful; see the notes after them.", "values": {"stable_charges": null, "transition_levels": null, "formation_energy_with_fermi_level_at_valence_band_top_eV": null, "formation_energy_with_fermi_level_in_mid_gap_eV": null}, "structure": {"cell": {"a": 5.755, "c": 21.16}, "sites": [["K", "3a", 0, 0, 0], ["K", "3a", 0, 0, 0.1935], ["K", "3a", 0, 0, 0.4054], ["Mn", "3a", 0, 0, 0.6066], ["Cr", "3a", 0, 0, 0.7921], ["O", "3a", 0, 0, 0.5316], ["O", "3a", 0, 0, 0.8696], ["O", "9b", 0.1547, 0.8453, 0.7653], ["O", "9b", 0.1821, 0.8179, 0.2984]], "relaxed_in": "r²SCAN", "starting_structure": "a calculated one from the Materials Project"}, "ground_state": {"method": "r²SCAN", "program": "our DFT code", "energy_above_hull_meV_per_atom": 8, "magnetic_order": "none"}, "notes_on_the_results": {"notes": ["The band edges are HSE06's, by our DFT code, 2.1 eV apart. Aligned by the mean electrostatic potential, HSE06's valence-band top lies 0.64 eV below r²SCAN's, and its conduction-band bottom 0.37 eV above r²SCAN's, whose gap is 1.04 eV with the supercell's settings. Unless it is said below, a deep level stays put while those edges move, so its depth changes by that edge's shift.", "The defect's levels aren't settled, since at a charge of −2, −3, −5 and −7 a run didn't finish or didn't settle.", "The study goes on without counting those runs of the defect, so none of the numbers below is settled. That leaves no calculated state at a charge of −2, −3, −5 and −7, though one there may be stable. It may lie far lower, so any formation energy below may be far too high, and any charge beyond those that were calculated is a guess. As the Fermi level rises through the gap, the defect's charge goes from +1 to 0. (+1/0) lies 1.23 eV above the valence-band top and 0.83 eV below the conduction-band bottom. At a charge of 0 the electron has a wide orbital made of the band's own states, so that electron's energy is counted from the conduction-band bottom, and moves with it from r²SCAN to HSE06.", "At a charge of 0, with one unpaired electron and 96% of the atoms' spin on four O and three Mn, one O atom nearby moves 1.9 Å, into the empty site, and then has 1 O at 1.25 Å, while one other O atom moves 1.6 Å, and 4 atoms have between them formed 2 O–O bonds of 1.25 Å. At a charge of +1, one O atom nearby moves 2.3 Å, into the empty site, and then has 1 O at 1.23 Å, while one other O atom moves 1.3 Å, and 4 atoms have between them formed 2 O–O bonds of 1.23 Å.", "Formation energy, not settled: 1.17 eV with the Fermi level in mid-gap (0.14 eV at the valence-band top and 1.37 eV at the conduction-band bottom), with a chemical potential, counted from the element at 0 K, of −6.05 eV for Mn, in equilibrium with solid KMn₈O₁₆ from the Materials Project and solid K₃Mn₂O₈ from the Materials Project. By these energies the crystal can't form from O₂ at 1000 K and 1 bar (−1.10 eV for O), so, of the growths that its competing phases allow, the one that needs the least of that gas is taken, whether or not it is the best. These energies put the crystal 6 meV per atom above its competing phases of other formulas, which is within the functional's error, so it is taken as level with them, which narrows the chemical potentials' range or fixes them.", "At a charge of 0 the defect can capture a hole from the valence-band top, which frees 1.23 eV. Its luminescence isn't settled, since its levels aren't, so these numbers are only for information. The atoms then move, by 4.1 amu^½ Å in mass-weighted distance, and give 0.53 eV to phonons, so the emission peaks at 0.69 eV. Of that relaxation, 0.26 eV is the correction for the cell's size, mostly for the ions' polarisation beyond it. The motion and its forces are only those within the cell. By the forces that set off that motion, the phonons' mean energy is 43 meV, and so the Huang–Rhys factor is 12. That makes the band 0.36 eV wide at half its height in the cold, and 0.43 eV at 300 K. The two states' parabolas cross 0.23 eV up, which is the classical barrier to capture without light. Any error in HSE06's gap passes into these energies.", "At a charge of −2, −3, −5 and −7 at least one starting structure didn't settle, or rearranged the whole cell, and is left out. At a charge of −5 or above, the vacancy's holes can bond the anions around it in many ways. So further starting structures brought those anions together, or moved one towards the empty site. The most promising new structures, if any, were also relaxed in r²SCAN, and count where it finds them clearly lower. A still lower one isn't ruled out. Not every starting structure settled in the search for a distortion that traps an electron at a charge of +1, so a lower state at a charge of 0 may have been missed.", "These further numbers aren't settled. At a charge of 0 the search for a trapped electron found one that is bound by 1.46 eV, but its level reached the gap's other edge, where this method can't follow it. The distortion that traps the electron costs 0.30 eV, so that its light would peak at 0.29 eV.", "The remaining notes are on the crystal's structure and ground state.", "At its size, the gap in r²SCAN is typically 20 to 40% too narrow, by our tests, and can be under half the real one."], "on_the_method": {"known_error": "This sort of defect wasn't checked systematically, but donors' levels deeper than 0.1 eV were 0.4 eV from measured ones on average, and anion vacancies' 0.6 eV; formation energies were 0.5 eV off for Schottky and Frenkel pairs, nearly all in halides, and a like calculation of neutral oxygen vacancies was 0.8 eV off."}}, "run_times": {"this_property": ["Our DFT code, r²SCAN single point (13 atoms, 4×4×4 k-mesh): 12 s on 4 vCPUs (Intel Xeon).", "Our DFT code, HSE06 single point with band energies (13 atoms, 108 k-points, bands at 2 k-points): 93 s on 16 vCPUs (Intel Xeon).", "Our DFT code, r²SCAN single point with band energies (13 atoms, 108 k-points, bands at 4 k-points): 18 s on 4 vCPUs (Intel Xeon).", "Our DFT code, r²SCAN DFPT Γ-point phonons, permittivity and Born charges with their ground state (13 atoms, 128 k-points, further k-points of its own for the field's response): 52 s on 16 vCPUs (AMD EPYC).", "pydefect, finite-size charge corrections, 37 runs: 2 to 4 s each on 4 vCPUs, summing to 82 s.", "Its runs, timed or not, include those on the perfect crystal, and any on an element, but not those behind its hull of competing phases."]}}